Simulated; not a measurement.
{"material": "Zr on H-terminated diamond(001)", "family": "contacts to diamond", "design": {"semiconductor": "diamond", "face": "(001)", "contact": "Zr", "termination": "H"}, "name": "Zr on H-terminated diamond(001)", "semiconductor": "diamond", "semiconductor_face": "(001)", "contact": "Zr", "contact_structure": "hcp", "contact_space_group": "P6_3/mmc", "spin": "none, so any magnetic order is left out", "terminating_element": "H", "segregated_element": null, "method": "Periodic cells of alternating semiconductor and contact, each with two interfaces and its own orientation of the contact, which takes the strain. The learned potential PET-MAD chose each cell's endings and arrangement. Our DFT code then relaxed all but the semiconductor's middle in r²SCAN (PAW, 480 eV). A barrier joins r²SCAN's Fermi level to the bulk's HSE06 band edges through the electrostatic potential in that middle, with spin–orbit coupling in the valence edge. It and the interface energy are means of the cell's two interfaces. The interface energy is against the bulk semiconductor and the strained contact, whose strain energy is the learned potential's, at the chemical potentials given, which are in the middle of any range that is left free, and against the pure element for any added atoms. That with no reservoir has each cell at the potentials that favour it least, of those that the two crystals allow. A relaxation has settled once its forces are under 0.12 eV/Å and the next step promises under 0.03 eV, or once they are under 0.35 eV/Å and two steps have gained under 0.03 eV.", "check_against_measurements": {"summary": "This method failed its comparison with measurements on such contacts. Against published hole barriers of 38 contacts on bare or terminated diamond, it was 0.62 eV off (root mean square), and 0.31 eV too high on average. The difference between two contacts or terminations was 0.66 eV off, which ties with the 0.67 eV of predicting none. Compounds and interface energies are unchecked. That comparison came before terminated faces were made to keep their order, and a rerun of most of those cases was no better. The calculated gap is 5.30 eV, against a measured 5.47 (as quoted by Baumann and Nemanich, Journal of Applied Physics 83, 2072, 1998). So these values are this method's, and aren't known to be a real contact's.", "properties": {}}, "notes": ["with one cell, the barrier is that of the arrangement found, and another search could give a different one", "every interface is clean and at 0 K; the search lets the outer 3 to 4 Å of each crystal mix, which for a reactive metal can take up most or all of the contact, as that may be only 11 Å thick", "the search is short and can miss the lowest arrangement, and the barriers have no image lowering or band bending", "the k-mesh is shifted to leave out the zone's centre, so states at a band's very edge aren't sampled; a negative barrier means that the Fermi level lies in the band, and its size is rough", "VASP supplied the band edges' small steps from the k-mesh to the true extrema, and the spin–orbit shift", "each face has one terminating atom for each of its outer atoms, and the search favoured arrangements that keep that layer on it under the contact"], "electron_barrier_eV": 4.06, "hole_barrier_eV": 1.24, "hse06_band_gap_eV": 5.3, "interface_energy_J_per_m2": 1.92, "interface_energy_with_no_reservoir_J_per_m2": 1.92, "values_are": "means over the cells", "cells_without_a_result": 0, "barrier_standard_error_eV": 0.14, "barrier_standard_error_is": "from the 0.14 eV by which such a contact's cells usually scatter", "chemical_potentials_against_the_elements_eV": {"C": 0.0, "Zr": 0.0}, "cells": [{"contact_face": "(10-10)", "contact_strains_percent": [3.5, -2.3], "area_angstrom2": 50.7, "formula": "C168H16Zr30", "electron_barrier_eV": 4.06, "hole_barrier_eV": 1.24, "interface_energy_J_per_m2": 1.92, "k_mesh": [6, 4, 1], "largest_force_eV_per_angstrom": 0.219, "relaxation_settled": true, "thickest_mixed_layer_angstrom": 0.0, "contact_atoms": 30, "contact_atoms_over_3.6_angstrom_from_the_semiconductors": 30, "structure_from_the_learned_potential": {"lattice_angstrom": [[5.035, 0.0, 0.0], [0.0, 10.071, 0.0], [0.609, -0.515, 37.103]], "species": ["Zr", "Zr", "Zr", "Zr", "Zr", "Zr", "Zr", "Zr", "Zr", "H", "H", "H", "H", "H", "H", "H", "H", "C", "C", "C", "C", "C", "C", "C", "C", "C", "C", "C", "C", "C", "C", "C", "C", "C", "C", "C", "C", "C", "C", "C", "C", "C", "C", "C", "C", "C", "C", "C", "C", "C", "C", "C", "C", "C", "C", "C", "C", "C", "C", "C", "C", "C", "C", "C", "C", "C", "C", "C", "C", "C", "C", "C", "C", "C", "C", "C", "C", "C", "C", "C", "C", "C", "C", "C", "C", "C", "C", "C", "C", "C", "C", "C", "C", "C", "C", "C", "C", "C", "C", "C", "C", "C", "C", "C", "C", "C", "C", "C", "C", "C", "C", "C", "C", "C", "C", "C", "C", "C", "C", "C", "C", "C", "C", "C", "C", "C", "C", "C", "C", "C", "C", "C", "C", "C", "C", "C", "C", "C", "C", "C", "C", "C", "C", "C", "C", "C", "C", "C", "C", "C", "C", "C", "C", "C", "C", "C", "C", "C", "C", "C", "C", "C", "C", "C", "C", "C", "C", "C", "C", "C", "C", "C", "C", "C", "C", "C", "C", "C", "C", "C", "C", "C", "C", "C", "C", "H", "H", "H", "H", "H", "H", "H", "H", "Zr", "Zr", "Zr", "Zr", "Zr", "Zr", "Zr", "Zr", "Zr", "Zr", "Zr", "Zr", "Zr", "Zr", "Zr", "Zr", "Zr", "Zr", "Zr", "Zr", "Zr"], "cartesian_positions_angstrom": [[5.219, 0.482, -15.385], [5.221, 7.216, -15.381], [5.221, 3.869, -15.39], [2.74, 3.831, -13.511], [2.737, 0.44, -13.5], [2.744, 7.18, -13.5], [0.248, 2.148, -12.758], [0.257, 8.862, -12.698], [5.293, 5.528, -12.717], [3.792, 1.252, -9.839], [1.252, 1.262, -9.837], [1.256, 3.773, -9.84], [1.256, 8.814, -9.829], [3.796, 6.304, -9.837], [3.795, 3.786, -9.834], [3.783, 8.814, -9.827], [1.257, 6.31, -9.833], [0.815, 1.261, -8.828], [0.813, 3.772, -8.835], [4.233, 1.259, -8.834], [4.23, 3.769, -8.827], [4.23, 6.298, -8.828], [0.805, 8.815, -8.824], [4.227, 8.813, -8.822], [0.812, 6.294, -8.828], [3.867, 0.003, -8.02], [1.167, 0.002, -8.017], [1.172, 2.52, -8.018], [1.169, 7.554, -8.022], [3.88, 7.555, -8.015], [3.876, 2.512, -8.014], [3.877, 5.034, -8.026], [1.172, 5.032, -8.021], [2.518, 0.003, -7.206], [2.524, 7.559, -7.211], [2.527, 5.034, -7.206], [2.522, 2.521, -7.2], [5.044, 7.557, -7.027], [5.033, 0.004, -7.029], [5.041, 5.033, -7.031], [5.042, 2.515, -7.026], [2.53, 6.299, -6.283], [2.525, 3.778, -6.27], [2.52, 8.816, -6.282], [2.521, 1.257, -6.276], [5.038, 6.292, -6.184], [0.004, 8.815, -6.175], [0.001, 3.776, -6.176], [5.04, 1.26, -6.17], [1.279, 8.815, -5.338], [1.276, 6.292, -5.352], [1.272, 3.774, -5.339], [3.764, 8.817, -5.341], [3.769, 3.769, -5.336], [1.278, 1.259, -5.334], [3.774, 6.297, -5.338], [3.764, 1.257, -5.333], [1.274, 7.55, -4.456], [1.272, 10.072, -4.446], [1.269, 2.517, -4.447], [3.764, 5.03, -4.455], [3.762, 10.07, -4.444], [3.762, 7.558, -4.451], [3.766, 2.516, -4.444], [1.272, 5.038, -4.454], [2.518, 7.553, -3.561], [2.518, 0.0, -3.561], [2.518, 2.518, -3.561], [2.518, 5.036, -3.561], [0.0, 7.553, -3.561], [0.0, 0.0, -3.561], [0.0, 2.518, -3.561], [5.036, 5.036, -3.561], [2.518, 8.812, -2.67], [2.518, 1.259, -2.67], [2.518, 3.777, -2.67], [2.518, 6.294, -2.67], [0.0, 8.812, -2.67], [0.0, 1.259, -2.67], [5.036, 3.777, -2.67], [5.036, 6.294, -2.67], [3.777, 6.294, -1.78], [3.777, 8.812, -1.78], [3.777, 1.259, -1.78], [3.777, 3.777, -1.78], [1.259, 6.294, -1.78], [1.259, 8.812, -1.78], [1.259, 1.259, -1.78], [1.259, 3.777, -1.78], [3.777, 7.553, -0.89], [3.777, 10.071, -0.89], [3.777, 2.518, -0.89], [3.777, 5.036, -0.89], [1.259, 7.553, -0.89], [1.259, 10.071, -0.89], [1.259, 2.518, -0.89], [1.259, 5.036, -0.89], [0.0, 5.036, 0.0], [0.0, 7.553, 0.0], [0.0, 0.0, 0.0], [0.0, 2.518, 0.0], [2.518, 5.036, 0.0], [2.518, 7.553, 0.0], [2.518, 0.0, 0.0], [2.518, 2.518, 0.0], [0.0, 6.294, 0.89], [0.0, 8.812, 0.89], [0.0, 1.259, 0.89], [5.036, 3.777, 0.89], [2.518, 6.294, 0.89], [2.518, 8.812, 0.89], [2.518, 1.259, 0.89], [2.518, 3.777, 0.89], [1.259, 3.777, 1.78], [1.259, 6.294, 1.78], [1.259, 8.812, 1.78], [1.259, 1.259, 1.78], [3.777, 3.777, 1.78], [3.777, 6.294, 1.78], [3.777, 8.812, 1.78], [3.777, 1.259, 1.78], [1.259, 5.036, 2.67], [1.259, 7.553, 2.67], [1.259, 0.0, 2.67], [1.259, 2.518, 2.67], [3.777, 5.036, 2.67], [3.777, 7.553, 2.67], [3.777, 0.0, 2.67], [3.777, 2.518, 2.67], [2.518, 2.518, 3.561], [2.518, 5.036, 3.561], [2.518, 7.553, 3.561], [2.518, 0.0, 3.561], [5.036, 2.518, 3.561], [5.036, 5.036, 3.561], [5.036, 7.553, 3.561], [0.0, 0.0, 3.561], [2.516, 6.307, 4.449], [2.516, 3.763, 4.453], [-0.005, 3.761, 4.451], [-0.011, 1.272, 4.452], [2.51, 1.272, 4.45], [2.51, 8.801, 4.451], [5.033, 6.307, 4.45], [-0.009, 8.799, 4.448], [1.256, 6.305, 5.336], [3.776, 3.77, 5.342], [1.251, 1.275, 5.336], [1.249, 8.801, 5.337], [3.769, 8.798, 5.339], [3.766, 1.274, 5.34], [1.256, 3.759, 5.337], [3.773, 6.307, 5.338], [1.254, 10.074, 6.177], [3.767, 10.069, 6.177], [1.263, 5.031, 6.174], [3.775, 5.04, 6.18], [3.772, 2.522, 6.279], [1.258, 7.553, 6.271], [1.252, 2.517, 6.281], [3.768, 7.553, 6.28], [0.003, 5.039, 7.022], [2.512, -0.001, 7.028], [-0.007, 10.07, 7.024], [2.517, 5.037, 7.03], [2.514, 2.521, 7.206], [5.031, 2.519, 7.205], [-0.002, 7.548, 7.196], [2.507, 7.56, 7.207], [5.029, 6.201, 8.016], [-0.01, 1.167, 8.013], [2.521, 6.207, 8.016], [2.51, 1.167, 8.014], [-0.007, 8.9, 8.009], [2.515, 8.909, 8.02], [2.516, 3.872, 8.019], [5.034, 3.874, 8.008], [3.772, 5.848, 8.828], [3.769, 0.811, 8.82], [1.254, 4.226, 8.824], [3.774, 9.269, 8.82], [1.25, 0.806, 8.82], [3.779, 4.232, 8.817], [1.259, 5.848, 8.818], [1.25, 9.261, 8.823], [3.772, 1.259, 9.827], [1.253, 3.792, 9.83], [3.774, 8.826, 9.828], [3.775, 6.282, 9.842], [1.248, 1.238, 9.826], [1.257, 6.285, 9.822], [1.252, 8.831, 9.83], [3.779, 3.796, 9.83], [3.396, 6.724, 12.723], [3.398, 3.343, 12.704], [3.4, 10.07, 12.684], [0.831, 5.03, 13.491], [0.842, 1.677, 13.505], [0.84, 8.404, 13.502], [3.303, 5.017, 15.359], [3.308, 1.662, 15.374], [3.308, 8.396, 15.376], [0.776, 6.708, 16.163], [0.778, 10.072, 16.192], [0.776, 3.356, 16.182], [3.303, 6.696, 18.114], [3.304, -0.01, 18.139], [3.304, 3.34, 18.132], [0.786, 8.382, 18.95], [0.787, 1.675, 18.97], [0.786, 5.037, 18.953], [3.3, 8.357, 20.9], [3.303, 1.648, 20.927], [3.302, 5.009, 20.902]]}, "structure_relaxed_in_r2scan": {"lattice_angstrom": [[5.035, 0.0, 0.0], [0.0, 10.071, 0.0], [0.598, -0.508, 37.129]], "species": ["Zr", "Zr", "Zr", "Zr", "Zr", "Zr", "Zr", "Zr", "Zr", "H", "H", "H", "H", "H", "H", "H", "H", "C", "C", "C", "C", "C", "C", "C", "C", "C", "C", "C", "C", "C", "C", "C", "C", "C", "C", "C", "C", "C", "C", "C", "C", "C", "C", "C", "C", "C", "C", "C", "C", "C", "C", "C", "C", "C", "C", "C", "C", "C", "C", "C", "C", "C", "C", "C", "C", "C", "C", "C", "C", "C", "C", "C", "C", "C", "C", "C", "C", "C", "C", "C", "C", "C", "C", "C", "C", "C", "C", "C", "C", "C", "C", "C", "C", "C", "C", "C", "C", "C", "C", "C", "C", "C", "C", "C", "C", "C", "C", "C", "C", "C", "C", "C", "C", "C", "C", "C", "C", "C", "C", "C", "C", "C", "C", "C", "C", "C", "C", "C", "C", "C", "C", "C", "C", "C", "C", "C", "C", "C", "C", "C", "C", "C", "C", "C", "C", "C", "C", "C", "C", "C", "C", "C", "C", "C", "C", "C", "C", "C", "C", "C", "C", "C", "C", "C", "C", "C", "C", "C", "C", "C", "C", "C", "C", "C", "C", "C", "C", "C", "C", "C", "C", "C", "C", "C", "C", "H", "H", "H", "H", "H", "H", "H", "H", "Zr", "Zr", "Zr", "Zr", "Zr", "Zr", "Zr", "Zr", "Zr", "Zr", "Zr", "Zr", "Zr", "Zr", "Zr", "Zr", "Zr", "Zr", "Zr", "Zr", "Zr"], "cartesian_positions_angstrom": [[5.241, 0.468, -15.365], [5.243, 7.208, -15.363], [5.24, 3.875, -15.363], [2.738, 3.871, -13.47], [2.738, 0.455, -13.461], [2.74, 7.204, -13.466], [0.238, 2.146, -12.654], [0.234, 8.859, -12.57], [5.271, 5.566, -12.584], [3.801, 1.26, -9.844], [1.251, 1.261, -9.841], [1.245, 3.775, -9.84], [1.265, 8.814, -9.835], [3.798, 6.302, -9.841], [3.8, 3.781, -9.843], [3.79, 8.813, -9.84], [1.258, 6.308, -9.836], [0.816, 1.263, -8.831], [0.812, 3.779, -8.829], [4.23, 1.261, -8.834], [4.226, 3.778, -8.832], [4.229, 6.295, -8.832], [0.816, 8.812, -8.83], [4.23, 8.812, -8.834], [0.816, 6.295, -8.829], [3.871, 0.001, -8.025], [1.175, 0.002, -8.025], [1.176, 2.521, -8.025], [1.18, 7.554, -8.024], [3.873, 7.554, -8.02], [3.872, 2.519, -8.022], [3.872, 5.037, -8.022], [1.173, 5.036, -8.022], [2.523, 0.002, -7.213], [2.525, 7.555, -7.212], [2.523, 5.032, -7.215], [2.522, 2.515, -7.213], [5.046, 7.554, -7.03], [5.04, 0.001, -7.03], [5.04, 5.035, -7.028], [5.042, 2.518, -7.028], [2.52, 6.293, -6.291], [2.519, 3.776, -6.288], [2.517, 8.813, -6.287], [2.519, 1.259, -6.284], [5.04, 6.294, -6.179], [0.004, 8.814, -6.178], [0.004, 3.777, -6.176], [5.038, 1.26, -6.176], [1.274, 8.812, -5.339], [1.277, 6.294, -5.341], [1.277, 3.773, -5.338], [3.764, 8.816, -5.342], [3.765, 3.772, -5.342], [1.274, 1.26, -5.335], [3.766, 6.295, -5.343], [3.764, 1.259, -5.335], [1.272, 7.552, -4.451], [1.273, 10.07, -4.449], [1.272, 2.518, -4.445], [3.764, 5.034, -4.454], [3.764, 10.071, -4.446], [3.763, 7.555, -4.453], [3.764, 2.519, -4.446], [1.272, 5.034, -4.451], [2.518, 7.553, -3.561], [2.518, 0.0, -3.561], [2.518, 2.518, -3.561], [2.518, 5.036, -3.561], [0.0, 7.553, -3.561], [0.0, 0.0, -3.561], [0.0, 2.518, -3.561], [5.036, 5.036, -3.561], [2.518, 8.812, -2.67], [2.518, 1.259, -2.67], [2.518, 3.777, -2.67], [2.518, 6.294, -2.67], [0.0, 8.812, -2.67], [0.0, 1.259, -2.67], [5.036, 3.777, -2.67], [5.036, 6.294, -2.67], [3.777, 6.294, -1.78], [3.777, 8.812, -1.78], [3.777, 1.259, -1.78], [3.777, 3.777, -1.78], [1.259, 6.294, -1.78], [1.259, 8.812, -1.78], [1.259, 1.259, -1.78], [1.259, 3.777, -1.78], [3.777, 7.553, -0.89], [3.777, 10.071, -0.89], [3.777, 2.518, -0.89], [3.777, 5.036, -0.89], [1.259, 7.553, -0.89], [1.259, 10.071, -0.89], [1.259, 2.518, -0.89], [1.259, 5.036, -0.89], [0.0, 5.036, 0.0], [0.0, 7.553, 0.0], [0.0, 0.0, 0.0], [0.0, 2.518, 0.0], [2.518, 5.036, 0.0], [2.518, 7.553, 0.0], [2.518, 0.0, 0.0], [2.518, 2.518, 0.0], [0.0, 6.294, 0.89], [0.0, 8.812, 0.89], [0.0, 1.259, 0.89], [5.036, 3.777, 0.89], [2.518, 6.294, 0.89], [2.518, 8.812, 0.89], [2.518, 1.259, 0.89], [2.518, 3.777, 0.89], [1.259, 3.777, 1.78], [1.259, 6.294, 1.78], [1.259, 8.812, 1.78], [1.259, 1.259, 1.78], [3.777, 3.777, 1.78], [3.777, 6.294, 1.78], [3.777, 8.812, 1.78], [3.777, 1.259, 1.78], [1.259, 5.036, 2.67], [1.259, 7.553, 2.67], [1.259, 0.0, 2.67], [1.259, 2.518, 2.67], [3.777, 5.036, 2.67], [3.777, 7.553, 2.67], [3.777, 0.0, 2.67], [3.777, 2.518, 2.67], [2.518, 2.518, 3.561], [2.518, 5.036, 3.561], [2.518, 7.553, 3.561], [2.518, 0.0, 3.561], [5.036, 2.518, 3.561], [5.036, 5.036, 3.561], [5.036, 7.553, 3.561], [0.0, 0.0, 3.561], [2.518, 6.308, 4.45], [2.515, 3.763, 4.453], [-0.0, 3.763, 4.448], [0.002, 1.272, 4.447], [2.518, 1.272, 4.452], [2.519, 8.799, 4.448], [5.035, 6.308, 4.452], [0.002, 8.799, 4.45], [1.26, 6.307, 5.344], [3.777, 3.763, 5.339], [1.257, 1.272, 5.34], [1.261, 8.799, 5.339], [3.777, 8.798, 5.338], [3.78, 1.272, 5.338], [1.254, 3.766, 5.342], [3.776, 6.308, 5.343], [1.256, 10.072, 6.178], [3.775, 10.071, 6.178], [1.255, 5.036, 6.183], [3.772, 5.034, 6.181], [3.776, 2.517, 6.288], [1.261, 7.555, 6.29], [1.26, 2.518, 6.287], [3.774, 7.556, 6.289], [-0.006, 5.038, 7.029], [2.515, -0.0, 7.027], [-0.003, 10.072, 7.028], [2.514, 5.035, 7.031], [2.517, 2.516, 7.215], [5.035, 2.52, 7.214], [-0.001, 7.554, 7.214], [2.519, 7.553, 7.219], [5.032, 6.208, 8.024], [0.001, 1.17, 8.02], [2.51, 6.204, 8.025], [2.515, 1.167, 8.023], [0.001, 8.904, 8.022], [2.515, 8.903, 8.022], [2.51, 3.864, 8.024], [5.031, 3.868, 8.023], [3.772, 5.845, 8.827], [3.776, 0.813, 8.827], [1.253, 4.226, 8.834], [3.775, 9.262, 8.826], [1.256, 0.811, 8.833], [3.769, 4.226, 8.828], [1.252, 5.846, 8.835], [1.258, 9.262, 8.832], [3.783, 1.254, 9.837], [1.249, 3.809, 9.847], [3.78, 8.823, 9.836], [3.781, 6.265, 9.844], [1.255, 1.232, 9.845], [1.248, 6.266, 9.847], [1.256, 8.842, 9.844], [3.778, 3.802, 9.844], [3.385, 6.711, 12.671], [3.385, 3.333, 12.631], [3.382, 10.064, 12.538], [0.841, 5.008, 13.469], [0.846, 1.64, 13.461], [0.844, 8.421, 13.454], [3.328, 5.009, 15.371], [3.334, 1.652, 15.355], [3.334, 8.412, 15.358], [0.803, 6.705, 16.167], [0.809, 10.064, 16.234], [0.802, 3.34, 16.206], [3.326, 6.71, 18.116], [3.327, -0.004, 18.159], [3.325, 3.33, 18.147], [0.808, 8.37, 18.974], [0.806, 1.668, 19.008], [0.806, 5.034, 18.964], [3.319, 8.373, 20.902], [3.316, 1.666, 20.96], [3.317, 5.019, 20.898]]}}], "run_times": ["structure search with the learned potential PET-MAD (214 atoms): 891 s on 16 vCPUs (Intel Xeon).", "r²SCAN relaxation in our DFT code (214 atoms): 511 s on 16 vCPUs (AMD EPYC).", "r²SCAN single point in our DFT code (214 atoms): 953 s on 16 vCPUs (AMD EPYC)."]}